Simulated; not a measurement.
{"formula": "K2BaOsO5", "space_group": "Immm", "property": "a calculation that gave no result", "of": {"calculation": "magnetocrystalline anisotropy", "settings": {"functional": "r2SCAN", "self-consistent": false}}, "method": {"name": "magnetocrystalline anisotropy, for the crystal as relaxed in r²SCAN", "program": "dft"}, "notes": ["The remaining notes are on the crystal's structure and ground state.", "The magnetic orders were compared without spin–orbit coupling, which is strong on Os, and can change which is lowest.", "r²SCAN can choose the wrong magnetic order, or give one to a crystal that really has none."], "caution": "The crystal's structure or ground state is in some doubt; see the notes after the results.", "structure": {"cell": {"a": 3.883, "b": 5.896, "c": 12.534}, "sites": [["K", "4i", 0, 0, 0.2812], ["Ba", "2b", 0, 0.5, 0.5], ["Os", "2d", 0.5, 0, 0.5], ["O", "2c", 0.5, 0.5, 0], ["O", "8l", 0, 0.2688, 0.1069]], "relaxed_in": "r²SCAN", "starting_structure": "a calculated one from the Alexandria database"}, "ground_state": {"method": "r²SCAN", "program": "dft", "energy_above_hull_meV_per_atom": 0, "magnetic_order": "antiferromagnetic"}, "notes_on_the_results": {"notes": ["The anisotropy is not settled, since second variation couldn't be solved, and self-consistent runs alone aren't made for an order of so low a symmetry. The finest k-mesh has 64 points, with a smearing of 0.05 eV.", "The remaining notes are on the crystal's structure and ground state.", "Without a U, the gap in r²SCAN of a compound with moments on an open d shell can be several times too narrow."]}, "run_times": {"this_calculation": ["r²SCAN single point with force-theorem magnetic anisotropy, stopped by an error (18 atoms, 4×4×4 k-mesh, spin-polarised): 53 s on 16 vCPUs (Intel Xeon).", "r²SCAN single point (18 atoms, 4×4×4 k-mesh, spin-polarised): 21 s on 16 vCPUs (Intel Xeon).", "pymatgen, Ewald sums of magnetic dipoles: 1 s on 4 vCPUs (Intel Xeon).", "Together these used 20 vCPU-minutes."]}}